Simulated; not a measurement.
{"formula": "La5Nb2O12", "space_group": "C2/m", "property": "barrier to an ion's migration", "of": {"ion": "La", "charge": 3, "mechanism": "interstitial", "path": "the easiest"}, "method": {"name": "HSE06 in a supercell, on paths from nudged elastic bands in the learned potential PET-OMat", "program": "The DFT code, with UPET 0.3.1 and ASE 3.30 for the paths", "known_error": "In our tests on 21 barriers of charged defects in insulators, nearly all of them vacancies, HSE06 missed the measured one by 0.16 eV on average and was too low in 17, where r²SCAN missed by 0.13 eV; none of those had a charge of over 2, for which supercells err more; none of those tests was on a magnet."}, "notes": ["The barrier is the least energy, above the lowest form of one isolated interstitial, at which the hops that were found join into an endless path. The energy to make the interstitial, its binding to other defects, and zero-point motion are left out.", "The potential's own figures and the hops' lengths come from structures that the learned potential PET-OMat relaxed and DFT didn't. The potential was trained on PBE, and has no notion of charge.", "HSE06 samples the supercell's whole zone with one special k-point.", "Within one search, any second potential only recalculates the energies, with no atom moved, and its figures aren't given here.", "The search follows a limited number of forms and hops, and can miss a lower path.", "Fixed settings of the search for hops, unless a run says otherwise: BFGS relaxes the defect's forms to 0.015 eV/Å or for 150 steps, whichever comes first. Each hop is first relaxed halfway along, in up to 5 of the roomiest ways past the atoms in between. Only hops that may bear on a barrier, and a few more, get a band, by one of those ways. Another way gets one only if its middle lies below that band's top, so a lower way can be missed. A band starts with 5 to 9 images between its ends, and has springs of 1 eV/Å² and the improved tangent. FIRE moves it to 0.3 eV/Å or for 25 steps, and then, with its top image climbing and looser limits for the others, to 0.04 eV/Å or for 80 steps. A band that passes a resting place is split there. A top image that hasn't settled is then moved on its own, by BFGS. A hop is given up if its ends relax to other places, if over 0.12 eV/Å is left on its top image, or if an atom jumps over 2.2 Å between images. In a larger cell BFGS relaxes each form and saddle to 0.01 eV/Å or for 110 steps, with a saddle kept from moving along its unstable mode, or along its band if none is found. It counts as lost there if its fastest atom's distance to one of its 4 nearest neighbours changes by over 0.3 Å. Any band still running 120 minutes into the search is stopped, and so is any relaxation at 180 minutes.", "Fixed settings of the denser bands in PET-OMat: up to 12 hops that still have no saddle, and may decide the easiest path or the barrier that was asked for, get such bands from two starts, and keep the lower. Those have 7 to 35 images between their ends, whatever number the run has set, and springs of 5 eV/Å². FIRE moves them whole for up to 250 steps, and only then do their top images climb, by BFGS. They are given up 220 minutes into the search, and in this potential the search's other two limits on time are 180 minutes longer than usual.", "Fixed settings of DFT's correction of a hop: it takes up to 10 quasi-Newton steps, which start from the potential's force constants and move no atom over 0.2 Å. They end once the next is predicted to change the energy by under 0.02 eV, or 0.06 after the last that is allowed, and that change is added. A saddle whose first forces reach 0.15 eV/Å (rms) is also tested by a step off it, if any step is left. HSE06 takes its own such steps after the semilocal functional's, from that one's geometry and force constants wherever it has settled the cell.", "The remaining notes are on the crystal's structure and ground state.", "r²SCAN can choose the wrong magnetic order, or give one to a crystal that really has none."], "caution": "Some of these results are doubtful; see the notes after them.", "values": {"barrier_eV": 1.93, "path_crosses_the_crystal": "along b", "hops_calculated_in_DFT": [{"between": "two like interstitial sites", "atoms_move_by_Å": [3.08, 3.04], "saddle_above_the_lowest_form_eV": 1.93}], "neighbours_of_the_ion_that_moves_farthest": {"at_the_limiting_saddle": "5 O at 2.23 to 2.60 Å", "nearest_other_atom_there": "O at 3.09 Å", "nearest_O_there_had_they_not_moved": "1.96 to 3.05 Å"}, "by_the_learned_potential_alone": {"barrier_without_size_correction_eV": null, "energies_along_the_limiting_hop_without_size_correction_eV": [0.0, 0.26, 0.73, 1.13, 0.77, 0.31, 0.0], "limiting_hop_bows_by_Å": 0.2}}, "structure": {"cell": {"a": 12.962, "b": 6.118, "c": 7.857, "beta": 107.49}, "sites": [["La", "2a", 0, 0, 0], ["La", "4i", 0.3078, 0, 0.1408], ["La", "4i", 0.3085, 0, 0.6691], ["Nb", "4h", 0, 0.2334, 0.5], ["O", "4i", 0.0016, 0, 0.6853], ["O", "4i", 0.4989, 0, 0.6723], ["O", "8j", 0.1561, 0.2496, 0.0789], ["O", "8j", 0.1577, 0.261, 0.5776]], "relaxed_in": "r²SCAN", "starting_structure": "a calculated one from the Alexandria database"}, "ground_state": {"method": "r²SCAN", "program": "dft", "energy_above_hull_meV_per_atom": 13, "magnetic_order": "antiferromagnetic"}, "notes_on_the_results": {"notes": ["The supercell has 76 atoms and repeats every 10.0 Å, with the crystal's lattice held. The interstitial is made by adding La³⁺, against a uniform background charge, so no polaron goes with it. A real interstitial may take a lower charge than that. The lattice is r²SCAN's, and HSE06's own could give another barrier. The potential has no notion of charge, so its own energies may be those of another charge.", "In PET-OMat the perfect supercell is slightly unstable: relaxed from small random shifts, its atoms end up to 0.11 Å from their sites, and its energy falls by 4.9 meV per atom, or 0.37 eV in all. The hops are those of the distorted supercell, with one of each kind standing for the rest.", "As the potential relaxes it in this supercell, without DFT, the interstitial is at (0.50, 0.00, 0.00), with 6 O at 2.37 to 2.43 Å and 6 La at 3.26 to 3.48 Å.", "The barrier isn't corrected for the strain between the defect and its periodic copies, which is often worth 0.1 eV. The potential's correction, from a cell of 304 atoms (17.1 Å), wasn't applied, since the potential misses HSE06's energy for a form or saddle here by over 0.2 eV. With the larger cell's energies, the potential's own barrier would go from 1.13 to 0.92 eV. No elastic band was run there, and its forms and saddles were only relaxed again, so one of them may have turned into another. By a sum over point charges, the charge's interaction with its copies makes the barrier too high by about 1.7 eV divided by the static permittivity, which wasn't calculated.", "For comparison, r²SCAN by the DFT code puts the limiting saddle 1.91 eV above the same form of the interstitial, in the same supercell, where HSE06 has 1.93.", "The supercell's net moment is 0.0 μB with the interstitial at rest, and 0.0 at the saddle. Each was started from one pattern of spins, and other states of the spins or orbitals, which weren't searched, could shift the barrier.", "On the interstitial as r²SCAN had relaxed it, HSE06 found forces of 0.19 eV/Å (rms), and took 1 step, which moved atoms by up to 0.03 Å. On the saddle as r²SCAN had relaxed it, HSE06 found forces of 0.26 eV/Å (rms), and took 3 steps, which moved atoms by up to 0.08 Å.", "Of 4 candidate hops, the potential has a finished band for 3. With no correction for the cell's size, it has the limiting hop's top at 1.13 eV. The lowest hops that this calculation left to the potential are one in which 2 atoms move, but not in step, by 4.87 and 3.01 Å, with its top at 3.52 eV by a path that bows 2.1 Å; one in which 2 atoms move, but not in step, by 6.19 and 3.01 Å, at 4.08 eV. Those with no finished band include one in which 2 atoms move, by 4.89 and 4.87 Å, whose roughly relaxed middle lies at 3.19 eV (though its saddle is probably over 4.67).", "The potential's own barrier has no value, since the top of a hop that may decide the barrier changes from 1.13 to 0.92 eV between supercells of 76 and 304 atoms. Taken as they stand, its energies give 1.13 eV in this supercell. PET-OMat takes no spins as input, and learned mostly from parallel ones.", "The remaining notes are on the crystal's structure and ground state.", "Where a spin is spread over several atoms, as here, the gap in r²SCAN was typically about half of HSE06's in our tests."]}, "run_times": {"this_property": ["HSE06 single point, 8 runs (spin-polarised): from 44 s (38 atoms, 4 k-points) to 2.5 min (77 atoms, 1 k-point, charged cell) on 16 vCPUs (AMD EPYC), summing to 16 min.", "r²SCAN single point (38 atoms, 4 k-points, spin-polarised): 17 s on 4 vCPUs (AMD EPYC).", "r²SCAN single point, 15 runs (77 atoms, 1 k-point, spin-polarised, charged cell): 17 to 27 s each on 16 vCPUs (AMD EPYC), summing to 5.2 min.", "The learned potential PET-OMat, relaxations and nudged elastic bands for an interstitial's hops, then single points of the smaller cell in MACE-MPA-0 (77 atoms, at least 3 paths, minima and saddles relaxed again with 305 atoms): 37 min on 16 vCPUs (AMD EPYC).", "The learned potential PET-OMat, finite-difference Hessian to precondition DFT's steps, 2 runs (77 atoms): 55 to 56 s each on 4 vCPUs (AMD EPYC).", "Together these used 16 vCPU-hours."]}}